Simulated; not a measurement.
{"formula": "Ba2Zn3F10", "space_group": "C2/m", "property": "large polarons", "method": {"name": "r²SCAN, by Fröhlich's model and Feynman's solution of it, from the band masses, the Born charges and the vibrations at Γ", "program": "dft", "known_error": "In our tests on six simple semiconductors and halides, the electrons' coupling lay within 20% of the value that follows from measurements in five (listed by Devreese, arXiv:cond-mat/0004497) and was half of it in CuCl (whose measured phonon we took from memory), and holes, edges of d or f bands and compounds of Pb, Bi or Po weren't tested."}, "notes": ["Masses are in electron masses, at the polar phonons' energy from each band edge, and α is the Fröhlich coupling. The model leaves out short-range forces, which can trap a carrier whatever its α.", "Here k is in the reciprocal vectors of the cell that is given.", "The remaining notes are on the crystal's structure and ground state.", "The gap of a halide in r²SCAN is typically 25 to 35% too narrow, by our tests."], "caution": "Some of these results are doubtful; see the notes after them.", "structure": {"cell": {"a": 18.675, "b": 5.997, "c": 7.841, "beta": 111.48}, "sites": [["Ba", "4i", 0.1151, 0, 0.7206], ["Ba", "4i", 0.2197, 0, 0.314], ["Zn", "4g", 0, 0.2426, 0], ["Zn", "4i", 0.3238, 0, 0.9789], ["Zn", "4i", 0.4258, 0, 0.5468], ["F", "4e", 0.25, 0.25, 0], ["F", "4h", 0, 0.2754, 0.5], ["F", "4i", 0.0153, 0, 0.1868], ["F", "4i", 0.2628, 0, 0.7145], ["F", "4i", 0.3653, 0, 0.253], ["F", "4i", 0.4802, 0, 0.8188], ["F", "8j", 0.1123, 0.2365, 0.0314], ["F", "8j", 0.1495, 0.2597, 0.4751]], "relaxed_in": "r²SCAN", "starting_structure": "a calculated one from the Materials Project"}, "values": {"electron_frohlich_coupling": null, "electron_polaron_binding_meV": null, "electron_polaron_mass_m_e": null, "hole_frohlich_coupling": null, "hole_polaron_binding_meV": null, "hole_polaron_mass_m_e": null, "mean_longitudinal_polar_phonon_meV": null}, "ground_state": {"method": "r²SCAN", "program": "dft", "energy_above_hull_meV_per_atom": 0, "magnetic_order": "none"}, "notes_on_the_results": {"notes": ["A vibration at Γ is too near zero to tell whether the crystal would distort. It lies at 17i cm⁻¹, and its kinetic energy is 82% F and 18% Ba.", "ε∞ is 2.46. What follows is for the undistorted crystal, and leaves out any vibration that stays imaginary with the long wave's own field. By the others, 1/ε∞ − 1/ε₀, as a mean over directions, is 0.327. The longitudinal polar modes that screen most lie between 18 and 58 meV. One mean stands for them only roughly. Of all this, only ε∞ counts as a value.", "Electrons, at Γ: the conductivity mass is 0.52, and α uses ⟨√m⟩² = 0.52. Summed over the polar modes, α is 4.60, and with a mean phonon of 38 meV the length √(ħ/2mω) is 13.8 Å. The polaron is bound by 189 meV, and its mass is 1.7. None of these numbers for the electrons counts as a value, since the crystal may distort.", "Holes, at a point near k = (1, 0.22, −0.33): the conductivity mass is 7.0, and α uses ⟨√m⟩² = 8.9. Summed over the polar modes, α is 19.11, and with a mean phonon of 38 meV the length √(ħ/2mω) is 3.3 Å. The polaron is bound by 1590 meV, and its mass is 24000. By direction and band, the masses run from about 4.8 to 19 or more, so one mass stands for them only roughly. The polaron's binding and mass are unsure, since so strongly coupled a carrier may well trap itself and hop, which a large polaron's model doesn't describe. None of these numbers for the holes counts as a value, since the crystal may distort."]}, "run_times": {"this_property": ["r²SCAN DFPT Γ-point phonons, permittivity and Born charges with their ground state (30 atoms, 24 k-points, further k-points of its own for the field's response): 8.1 min on 4 vCPUs (Intel Xeon Platinum 8175M).", "r²SCAN single point with band energies, 2 runs (30 atoms, 24 k-points): 36 s (bands at 105 k-points) and 38 s (bands at 393 k-points) on 16 vCPUs (Intel Xeon).", "r²SCAN single point with band energies (30 atoms, 24 k-points, bands at 1 k-point): 10 s on 4 vCPUs (AMD EPYC).", "Together these used 53 vCPU-minutes."]}}